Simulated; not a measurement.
{"formula": "SrBiF5", "space_group": "Pbcm", "property": "relaxed structure and formation energy", "method": {"name": "r²SCAN", "program": "dft", "known_error": "On oxides and halides in our tests, it missed measured formation enthalpies by 0.07 eV per atom and volumes by 1% on average. Its competing phases and elements may have used any of our builds. Put on one zero, their energies agreed within 0.13 meV per atom in nine of ten, but about one magnetic run in fifty ended in another state."}, "notes": ["A learned potential took the relaxation's first steps, and DFT finished it. No distortion of lower symmetry was looked for, except any that an order of spins or orbitals brings, so the crystal may be unstable against one.", "The values with spin–orbit coupling rest on a further run, with no atom moved. All the others leave it out. In our tests on four compounds of Pb, formation energies lay 0.12 eV per atom below measured enthalpies on average without the coupling, and 0.03 below with it.", "The hull is built from a list of measured and predicted phases of these elements, in the same method. Most of those were relaxed by a learned potential and then loosely by DFT, which in a few left the potential's cell as it was.", "Without spin–orbit coupling, which lowers free atoms of Tl, Pb, Bi and Po, the cohesive energy is too high.", "A label such as F1 counts that element's sites, in the structure's order.", "The formation energy is relative to fcc Sr (ferromagnetic in r²SCAN, unlike the real metal; the moments lower that metal by about 8 meV per Sr atom), rhombohedral Bi and F₂ molecules.", "Our list of phases has no other structure of this formula, so none was compared.", "Without spin–orbit coupling, the gap in r²SCAN of a compound of Pb, Bi or Po can be far wider than the real one, as it is in PbTe and Bi₂Te₃.", "With spin–orbit coupling a gap in r²SCAN is usually too narrow, so it needn't be nearer the real one than the gap without."], "structure": {"cell": {"a": 4.231, "b": 8.531, "c": 11.968}, "sites": [["Sr", "4c", 0.0194, 0.25, 0], ["Bi", "4d", 0.3783, 0.5637, 0.25], ["F", "4d", -0.0007, 0.722, 0.25], ["F", "8e", 0.0518, 0.0053, 0.6111], ["F", "8e", 0.4852, 0.7351, 0.1142]], "relaxed_in": "r²SCAN", "before_relaxation": {"source": "a guess, made by putting other elements into another crystal's structure, and relaxing or resizing it with learned potentials", "space_group": "Pbcm", "cell": {"a": 4.235, "b": 8.604, "c": 11.828}, "sites": [["Sr", "4c", 0.0129, 0.25, 0], ["Bi", "4d", 0.3871, 0.5603, 0.25], ["F", "4d", 0.0091, 0.7196, 0.25], ["F", "8e", 0.0527, 0.0078, 0.6121], ["F", "8e", 0.4928, 0.7329, 0.1143]]}}, "values": {"formation_energy_eV_per_atom": -3.291, "energy_above_hull_meV_per_atom": 34, "cohesive_energy_eV_per_atom": 4.5, "band_gap_eV": 5.93, "gap_is_direct": false, "least_direct_gap_eV": 5.97, "density_g_per_cm3": 6.02, "volume_Å3_per_atom": 15.43, "magnetic_order": "none", "formation_energy_with_spin_orbit_eV_per_atom": -3.213, "band_gap_with_spin_orbit_eV": 5.32, "least_direct_gap_with_spin_orbit_eV": 5.35, "dimensions_of_bonding": 3, "is_polar": false, "nearest_neighbours_Å": {"Bi–F": 2.1, "Sr–F": 2.48}, "neighbours": {"Sr": "8 F at 2.48 to 2.57 Å [SrF₈ cube; 2 more F at 3.00 Å]", "Bi": "5 F (1 at 2.10, 2 at 2.23 and 2 at 2.24 Å)", "F1": "1 Bi at 2.10 Å", "F2": "1 Bi at 2.24 Å and 2 Sr at 2.48 and 2.57 Å", "F3": "1 Bi at 2.23 Å and 2 Sr at 2.51 and 2.54 Å"}, "shortest_distances_of_other_pairs_Å": {"Sr–Bi": 3.78}, "lowest_mixture_of_other_formulas": [{"formula": "Sr4Bi3F17", "space_group": "P1", "share_of_atoms": 0.857, "formation_energy_eV_per_atom": -3.443, "structure_is_by_analogy": true}, {"formula": "BiF3", "space_group": "Pnma", "share_of_atoms": 0.143, "formation_energy_eV_per_atom": -2.612, "structure_is_from": "the Materials Project"}], "energy_above_that_mixture_meV_per_atom": 34}, "notes_on_the_results": {"notes": ["Through its 8 F, Sr shares edges with 4 Sr and 2 Bi, and corners with 4 Bi. Through its 5 F, Bi shares edges with 2 Sr, and corners with 4 Sr.", "The relaxed crystal is itself among the listed phases, one built by analogy with a form of SrSbF₅.", "No moments survive from a start with parallel spins.", "The band gap is indirect, from the zone-boundary point k = (0.5, 0, 0) to Γ. The least direct gap lies at Γ. Here k is in the reciprocal axes of the conventional cell."]}, "run_times": {"relaxation_and_ground_state": ["The learned potential PET-MAD, first guess at the structure, which DFT may not use (28 atoms): 10 s on 4 vCPUs (AMD EPYC).", "r²SCAN single point, 2 runs (28 atoms): 13 s (16 k-points) and 28 s (30 k-points, spin-polarised) on 4 vCPUs (AMD EPYC).", "r²SCAN single point (28 atoms, 108 k-points): 7 s on 16 vCPUs (AMD EPYC).", "r²SCAN relaxation (28 atoms, 30 k-points, 5 steps): 11 s on 16 vCPUs (AMD EPYC).", "r²SCAN single point with band energies, 2 runs (28 atoms, 30 k-points): 9 s (bands at 32 k-points) and 15 s (bands at 54 k-points) on 16 vCPUs (AMD EPYC).", "r²SCAN+SOC single point with band energies, 2 runs (28 atoms, 16 k-points): 18 s (bands at 13 k-points) and 19 s (with a search for the band edges over many further k-points) on 16 vCPUs (AMD EPYC).", "Together these used 24 vCPU-minutes."]}}